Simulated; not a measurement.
{"formula": "Ca3MoN4", "space_group": "Pmn2_1", "property": "large polarons", "method": {"name": "r²SCAN, by Fröhlich's model and Feynman's solution of it, from the band masses, the Born charges and the vibrations at Γ", "program": "dft", "known_error": "In our tests on six simple semiconductors and halides, the electrons' coupling lay within 20% of the value that follows from measurements in five (listed by Devreese, arXiv:cond-mat/0004497) and was half of it in CuCl (whose measured phonon we took from memory), and holes, edges of d or f bands and compounds of Pb, Bi or Po weren't tested."}, "notes": ["Masses are in electron masses, at the polar phonons' energy from each band edge, and α is the Fröhlich coupling. The model leaves out short-range forces, which can trap a carrier whatever its α.", "Here k is in the reciprocal vectors of the cell that is given.", "The remaining notes are on the crystal's structure and ground state.", "The gap in r²SCAN is typically 20 to 30% too narrow, by our tests."], "caution": "Some of these results are doubtful; see the notes after them.", "values": {"electron_frohlich_coupling": null, "electron_polaron_binding_meV": null, "electron_polaron_mass_m_e": null, "hole_frohlich_coupling": 3.22, "hole_polaron_binding_meV": 221, "hole_polaron_mass_m_e": 8.1, "mean_longitudinal_polar_phonon_meV": 66}, "structure": {"cell": {"a": 7.644, "b": 6.61, "c": 5.173}, "sites": [["Ca", "2a", 0, 0.1512, 0], ["Ca", "4b", 0.2436, 0.3276, 0.5], ["Mo", "2a", 0, 0.8241, 0.4552], ["N", "2a", 0, 0.1041, 0.5291], ["N", "2a", 0, 0.8205, 0.1031], ["N", "4b", 0.2113, 0.6876, 0.5335]], "relaxed_in": "r²SCAN", "starting_structure": "a calculated one from the Open Quantum Materials Database"}, "ground_state": {"method": "r²SCAN", "program": "dft", "energy_above_hull_meV_per_atom": 0, "magnetic_order": "none"}, "notes_on_the_results": {"notes": ["ε∞ is 4.97 and ε₀ is 10.8, and 1/ε∞ − 1/ε₀, as a mean over directions, is 0.109. The longitudinal polar modes that screen most lie between 34 and 100 meV.", "Electrons, at the zone-boundary point k = (0, 0.5, 0): the conductivity mass is 2.3, and α uses ⟨√m⟩² = 1.7. Summed over the polar modes, α is 2.06, and with a mean phonon of 66 meV the length √(ħ/2mω) is 5.8 Å. The polaron is bound by 140 meV, and its mass is 3.9. With the band's anisotropy, the coupling adds to the polaron's mass, to first order, as α = 2.64 would in a round band. By direction and band, the masses run from about 1.0 to 8.1 or more, so one mass stands for them only roughly. So heavy a carrier, with so short a length, may really be a small polaron, which this model doesn't describe. Many carriers would lie further from the edge than the band was followed, so the conductivity mass and the polaron's mass are rough. The band is no ellipsoid, and by a rough estimate its warping could change the polaron's mass by over a fifth. None of these numbers for the electrons counts as a value, since in some directions their band turns back short of the energy at which its mass is fitted, so that the fitted masses jump from one direction to the next, and since in r²SCAN another valley, or a flat stretch of the band, lies within 0.05 eV of their edge, and the model leaves that out.", "Holes, at the zone-boundary point k = (0, 0.5, 0): the conductivity mass is 3.9, and α uses ⟨√m⟩² = 4.0. Summed over the polar modes, α is 3.22, and with a mean phonon of 66 meV the length √(ħ/2mω) is 3.8 Å. The polaron is bound by 221 meV, and its mass is 8.1. So heavy a carrier, with so short a length, may really be a small polaron, which this model doesn't describe.", "Each band within 0.12 eV of an edge is calculated out to 0.4 Å⁻¹ from it, and interpolated smoothly between the calculated directions. The conductivity mass is from the carriers' mean squared speed in those bands, by Boltzmann's weights. Their kT is set to two fifths of the phonons' energy, so that a parabolic band's current would be carried at that energy.", "For the coupling and the range of masses, a band is taken as a parabola in each direction, which understates α and the polaron's mass where it flattens further out. Where it doesn't reach the phonons' energy, the parabola is fitted where it comes nearest to that, and is rough. In the coupling, a split-off band counts by its Boltzmann factor at 300 K, or is left out if it's over 0.04 eV away and flat in some direction. A polaron's mass is the conductivity mass times the factor that Feynman's whole solution gives for the ellipsoid that best fits its band."]}, "run_times": {"this_property": ["r²SCAN DFPT Γ-point phonons, permittivity and Born charges with their ground state (16 atoms, 60 k-points, further k-points of its own for the field's response): 42 s on 16 vCPUs (AMD EPYC).", "r²SCAN single point with band energies (16 atoms, 54 k-points, bands at 56 k-points): 16 s on 16 vCPUs (Intel Xeon).", "Together these used 15 vCPU-minutes."]}}